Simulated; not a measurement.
{"formula": "InGa2Te3", "space_group": "C2/m", "property": "point defect", "of": {"defect": "Br on Te's site", "site": ["Te", "4i", 0.4665, 0, 0.6842]}, "method": {"name": "DD-RSH-CAM supercell at one k-point, with the atoms held where r²SCAN+rVV10 left them after a search in PBEsol, and corrected for its size", "program": "VASP 6.6.1, with our DFT code for the band gap and the permittivities, and pydefect 0.10.1 for the correction", "known_error": "Seventeen donors' levels were 0.19 eV from measured ones on average, but the six deeper than 0.1 eV were 0.4 off and the worst 1.7."}, "notes": ["Charges from +1 to −1 were calculated, in a supercell of 48 atoms whose images lie 10.9 Å apart. There, at one mean-value k-point, away from Γ, VASP relaxed 14 defect structures with PBEsol, and then, with r²SCAN+rVV10, the best at each charge that the defect held. A relaxation stops, often at its first step in the second functional, once it is predicted to gain under 4 meV more in the first or 8 meV in the second, and that gain is counted. One that runs out of steps may have up to 50 meV left. The size correction (after Kumagai and Oba) uses a static permittivity of 8.2 to 12.7 by axis. Of three sites it is on the one that is lowest at a charge of +1, by 0.20 and 0.28 eV in PBEsol. Its other charges were started only there, and on another site its levels may differ.", "Only the nearest neighbours are listed, so longer bonds may be left out.", "The remaining notes are on the crystal's structure and ground state.", "The gap in r²SCAN+rVV10 is typically 20 to 30% too narrow, by our tests."], "values": {"host_band_gap_eV": 1.81, "stable_charges": [1, -1], "transition_levels": [{"charges": "+1/-1", "above_valence_band_eV": 1.14, "below_conduction_band_eV": 0.66}]}, "structure": {"cell": {"a": 17.896, "b": 4.152, "c": 10.808, "beta": 105.94}, "sites": [["In", "4i", 0.1398, 0, 0.4216], ["Ga", "4i", 0.243, 0, 0.2928], ["Ga", "4i", 0.4387, 0, 0.9159], ["Te", "4i", 0.1509, 0, 0.0534], ["Te", "4i", 0.1604, 0, 0.6903], ["Te", "4i", 0.4665, 0, 0.6842]], "relaxed_in": "r²SCAN+rVV10", "starting_structure": "a calculated one, made by putting other elements into a structure from the Materials Project or the Crystallography Open Database and relaxing it with the learned potential PET-OMat"}, "ground_state": {"method": "r²SCAN+rVV10", "program": "our DFT code", "energy_above_hull_meV_per_atom": 18, "magnetic_order": "none"}, "notes_on_the_results": {"notes": ["VASP then ran DD-RSH-CAM on three of the defect's structures and on the perfect cell, with the atoms held. Those are the states that were stable in r²SCAN or might become so, and the hybrid hasn't tested any other charge. The valence-band top is the perfect cell's highest level, moved by r²SCAN's step from its k-point to the true top, and the gap of 1.8 eV is DD-RSH-CAM's by our DFT code. These values leave out spin–orbit coupling, which narrows the ground state's gap by 0.06 eV. DD-RSH-CAM's share of exact exchange falls from 100% at short range to 11% at long range, which is the inverse of the crystal's electronic permittivity, and is half way between at 0.4 Å.", "As the Fermi level rises through the gap, the defect's charge goes from +1 to −1. (+1/−1) lies 1.14 eV above the valence-band top and 0.66 eV below the conduction-band bottom. It takes more than one electron at once (negative U), and there the charge 0 lies 0.24 eV higher.", "Counting from the valence-band top, the study from r²SCAN+rVV10's energies, in HSE06's gap of 1.6 eV, has (+1/−1) at 0.92 eV. That puts (+1/−1) 0.69 eV below HSE06's conduction-band bottom.", "At a charge of +1, it has 1 Ga at 2.67 Å and 2 In at 2.87 Å, where Te had 1 Ga at 2.68 Å and 2 In at 2.84 Å, and lies 0.4 Å off the site. At a charge of −1, it has 1 Ga at 2.47 Å, where Te had 1 Ga at 2.68 Å and 2 In at 2.84 Å (of which 2 In are now 3.17 to 3.21 Å away), and lies 1.1 Å off the site."]}, "run_times": {"this_property": ["Our DFT code, r²SCAN DFPT permittivity and Born charges with their ground state (12 atoms, 60 k-points, further k-points of its own for the field's response): 93 s on 16 vCPUs (AMD EPYC).", "Our DFT code, RPA@r²SCAN dielectric matrix at one q-point with its ground state (12 atoms, 3 k-points, 1,610 empty bands, 150 eV screening cutoff): 1.7 min on 16 vCPUs (Intel Xeon).", "Our DFT code, DD-RSH-CAM single point (12 atoms, 60 k-points): 2.8 min on 32 vCPUs (Intel Xeon).", "Our DFT code, DD-RSH-CAM's screened stand-in single point with band energies (12 atoms, 60 k-points, bands at 6 k-points): 4.7 min on 32 vCPUs (Intel Xeon).", "Our DFT code, r²SCAN single point, 2 runs (12 atoms): 10 s (24 k-points) and 35 s (120 k-points) on 4 vCPUs (Intel Xeon).", "Our DFT code, r²SCAN single point with band energies, 4 runs (12 atoms, 24 k-points): from 15 s (bands at 12 k-points) to 30 s (bands at 41 k-points) on 4 vCPUs (Intel Xeon), summing to 86 s.", "Our DFT code, HSE06 single point with band energies (12 atoms, 60 k-points, bands at 6 k-points): 4.6 min on 32 vCPUs (Intel Xeon).", "Our DFT code, r²SCAN single point with band energies (12 atoms, 60 k-points, bands at 4 k-points): 15 s on 4 vCPUs (Intel Xeon 6975P-C).", "Our DFT code, r²SCAN DFPT Γ-point phonons, permittivity and Born charges with their ground state (12 atoms, 60 k-points, further k-points of its own for the field's response): 2.4 min on 16 vCPUs (AMD EPYC).", "pydefect, finite-size charge corrections, 15 runs: 2 to 3 s each on 4 vCPUs, summing to 31 s.", "Its runs, timed or not, include those on the perfect crystal, and the semilocal search for the defect's structures."]}}